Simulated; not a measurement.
{"material": "amorphous SiO₂/largely crystalline HfO₂ with an oxide layer of Eu", "family": "dipole layers between amorphous silica and largely crystalline hafnia", "design": {"dopant": "Eu", "codopant": null, "share": 50}, "added_cations_1e14_per_cm2": {"Eu": 7.26}, "method": "Learned potentials made this structure. NEP89 quenched the two films, and PET-MAD relaxed them, and then, with every mass set to 25 u, melted the middle of the stack at 5000 K, held it at 3200 K for 4.5 ps, cooled it to 1400 K in 9 ps and then to 100 K, and relaxed it. r²SCAN in VASP at 420 eV (PAW, Γ point, dipole correction) then relaxed it for up to 12 steps, towards 0.12 eV/Å. Atoms tagged 0 stayed where the potentials put them, and those tagged 2 moved as one body. A threshold shift is the vacuum step of a blank, which is the same stack with a layer of HfO₂, less this stack's. The learned potential is poor for open 4f shells, so it melted Y in place of Eu, and only the DFT relaxation tells the two apart. There Eu is trivalent, with its 4f electrons held in the core, so their levels are left out of the gap. Our DFT code has no PAW file of Eu, Gd or Yb with 4f in the core, so VASP calculated these cells. The undoped ones are our DFT code's.", "check_against_measurements": "This method missed its check: for six elements, differences between mean shifts were 0.32 V off, where 0.25 was allowed and predicting no change gives 0.44. That supports a large change's direction, and not its size. The other quantities are unchecked. No measured shift was compared for Eu.", "limits": "There is no silicon channel, gate metal or fixed charge, and the layer was put at the interface by hand. The potentials have no explicit long-range electrostatics. PET-MAD's energies favour large dipoles more than r²SCAN's do, so it probably exaggerates differences between layers. The slab's free faces can set its gap. The melt's height is fixed by an assumed volume for each oxide, which the added thickness mostly repeats.", "note": "This is one small glass. Its step scatters from glass to glass by 0.6 to 1.2 V, depending on the layer, so only the mean of many is a prediction. A state's shares are of its weight inside VASP's PAW spheres, and another division would give other shares.", "zero_of_the_shifts": "The blank only adds HfO₂ to HfO₂, which should shift nothing, yet its vacuum step lies 0.26 ± 0.05 V from that of the stack with no layer, for an unknown cause. So the zero of these shifts is unsure by about that much, and those from the blank were mostly more negative than the measured ones.", "threshold_shift_of_all_cells_V": {"mean": -0.406, "standard_error": 0.071, "cells": 128, "mean_from_the_stack_with_no_layer": -0.141}, "r2SCAN": {"vacuum_step_hafnia_less_silica_eV": -0.759, "slab_gap_eV": 4.408, "highest_filled_state_shares": {"O": 0.94, "Si": 0.0, "Hf": 0.05, "Eu": 0.01}, "lowest_empty_state_shares": {"O": 0.13, "Si": 0.0, "Hf": 0.84, "Eu": 0.02}, "threshold_shift_V": -1.102, "largest_force_left_eV_per_angstrom": 0.305, "dopants": {"Eu": {"effective_coordination_number": 5.45, "oxygen_bond_angstrom": 2.318, "share_of_its_oxygens_on_Si": 0.41, "share_of_its_oxygens_on_Hf": 0.62}}, "Si_O_Si_bridges": 43, "oxygens_on_one_Si": 10, "O_O_bonds": 0}, "structure_from_the_learned_potentials": {"cell_angstrom": [10.5, 10.5, 29.0], "elements": "O O O O Si O Si O O O O O Si O O Si Si Si O Si Si O O O Si O Si O O Si O O O Si O O O O O Si Si O O Si O O O O O Si Si O O O O O O Si Si O Si O O O Si Si O O Si O O Si O Hf Hf O O O O O O O O O O O O Hf O O Hf Hf O O O Hf Hf O O Hf O Hf Hf O Hf Hf Hf Hf O O Hf O Hf O O O O O O O O O O Hf O O O O Hf Hf Hf Hf O O O O Hf O Hf O O Hf O O O O O Eu O O Eu Eu O Eu O Eu O O Eu Eu O O Eu O", "tags": "01001111001000010100011011110001001000001110110010001011111100011010110121211222221112211222122211121112112111222212111121112122211212222221211111111111111111111111", "positions_angstrom": [[7.958, 3.794, 7.531], [6.255, 8.694, 9.923], [5.118, 6.359, 5.231], [9.864, 5.05, 5.98], [3.062, 9.166, 9.574], [0.692, 3.271, 9.598], [4.442, 3.854, 10.246], [5.027, 9.848, 12.187], [9.252, 0.925, 7.682], [0.346, 1.408, 5.549], [7.98, 4.345, 12.774], [6.62, 9.999, 7.545], [1.799, 3.466, 8.493], [5.679, 4.941, 7.32], [5.818, 0.955, 5.372], [0.926, 10.495, 11.63], [1.825, 1.175, 6.227], [6.086, 8.783, 11.539], [1.164, 7.209, 6.438], [4.845, 2.131, 5.923], [5.746, 4.946, 5.687], [5.974, 3.756, 9.584], [9.311, 2.774, 11.142], [1.703, 10.051, 6.232], [0.122, 2.124, 10.503], [5.614, 7.301, 12.009], [10.114, 6.829, 11.541], [10.388, 3.264, 13.392], [5.318, 7.782, 7.561], [0.31, 5.913, 7.012], [3.46, 8.271, 5.886], [4.457, 2.726, 11.41], [8.858, 8.914, 8.711], [5.643, 9.071, 8.494], [3.531, 7.856, 10.471], [2.117, 8.838, 8.311], [7.311, 4.863, 5.222], [4.976, 3.59, 5.171], [1.847, 2.175, 7.515], [2.095, 8.552, 6.713], [9.54, 7.536, 9.313], [9.846, 10.289, 12.05], [8.001, 0.391, 10.215], [9.296, 1.217, 6.053], [10.307, 5.218, 11.692], [3.27, 3.665, 9.142], [4.357, 10.012, 8.812], [9.771, 6.56, 8.037], [8.697, 6.986, 10.619], [6.4, 3.652, 8.004], [5.002, 7.804, 5.961], [8.697, 2.614, 5.477], [0.425, 7.581, 10.239], [8.28, 0.032, 5.503], [10.455, 0.629, 9.77], [7.547, 1.213, 12.778], [4.235, 5.315, 10.946], [9.055, 0.031, 9.025], [8.237, 0.123, 11.853], [1.729, 10.11, 12.969], [6.719, 10.214, 5.908], [3.318, 1.574, 5.649], [5.481, 2.404, 7.433], [1.237, 1.642, 11.594], [0.041, 2.755, 14.888], [8.514, 4.124, 6.034], [2.202, 10.099, 10.575], [6.064, 8.851, 5.283], [9.429, 3.979, 12.287], [7.511, 9.179, 12.216], [1.253, 4.799, 7.744], [4.116, 6.788, 11.608], [6.258, 2.389, 22.006], [9.174, 9.37, 19.659], [7.722, 2.387, 23.398], [2.553, 7.363, 19.064], [0.357, 6.044, 17.941], [1.004, 5.89, 22.009], [1.005, 9.394, 22.005], [1.007, 2.392, 22.015], [8.98, 9.402, 21.808], [3.769, 7.643, 23.764], [10.123, 0.596, 20.164], [0.302, 2.49, 17.852], [0.795, 9.318, 15.793], [6.575, 4.135, 23.828], [3.732, 9.404, 21.809], [8.826, 2.848, 17.112], [7.362, 8.932, 16.197], [3.767, 4.141, 23.775], [5.145, 7.638, 22.299], [7.727, 5.886, 23.397], [0.111, 4.21, 20.235], [1.33, 7.642, 23.817], [8.983, 2.39, 21.816], [5.139, 0.64, 22.298], [6.586, 4.494, 18.557], [5.02, 9.214, 17.978], [8.298, 0.972, 17.787], [10.389, 0.642, 22.3], [4.883, 0.509, 19.928], [6.369, 7.744, 17.539], [3.707, 9.251, 19.539], [6.58, 7.637, 23.824], [3.816, 5.914, 19.648], [6.31, 0.457, 18.242], [7.727, 9.391, 23.394], [3.928, 2.488, 19.396], [5.862, 0.786, 16.362], [2.306, 1.384, 19.778], [2.477, 5.89, 23.394], [6.254, 9.389, 22.009], [2.476, 2.391, 23.403], [9.015, 4.141, 23.772], [5.132, 4.25, 20.144], [1.323, 0.639, 23.827], [2.723, 4.213, 19.091], [3.549, 4.57, 16.142], [2.254, 6.961, 15.884], [7.334, 9.254, 18.998], [9.014, 0.639, 23.773], [10.006, 8.895, 17.925], [5.376, 7.349, 15.743], [9.55, 5.769, 19.404], [6.572, 0.64, 23.823], [4.964, 1.68, 14.039], [3.765, 0.642, 23.771], [1.326, 4.143, 23.829], [10.392, 7.642, 22.296], [0.606, 2.281, 19.751], [1.311, 7.903, 17.447], [10.391, 4.139, 22.303], [2.325, 9.617, 18.074], [8.982, 5.892, 21.812], [9.019, 7.643, 23.765], [3.734, 5.887, 21.812], [2.476, 9.394, 23.393], [3.732, 2.394, 21.817], [5.139, 4.136, 22.303], [5.883, 2.475, 18.552], [6.256, 5.885, 22.012], [4.193, 5.996, 14.939], [4.853, 7.669, 20.206], [8.516, 3.941, 18.847], [7.028, 3.798, 16.687], [7.716, 6.366, 18.538], [5.192, 5.965, 18.117], [5.044, 2.888, 15.924], [10.113, 3.991, 15.903], [3.526, 9.879, 14.839], [2.39, 0.479, 16.323], [3.564, 0.902, 12.591], [0.034, 7.543, 12.895], [1.725, 8.24, 14.073], [5.307, 4.518, 14.234], [9.213, 10.032, 16.226], [9.446, 1.625, 15.405], [3.341, 6.758, 13.076], [6.276, 3.074, 12.786], [1.647, 4.217, 17.041], [3.485, 2.104, 17.429], [10.024, 7.616, 20.198], [5.635, 9.868, 14.752], [1.55, 2.312, 15.259]]}, "structure_after_r2SCAN": {"cell_angstrom": [10.5, 10.5, 29.0], "elements": "O O O O Si O Si O O O O O Si O O Si Si Si O Si Si O O O Si O Si O O Si O O O Si O O O O O Si Si O O Si O O O O O Si Si O O O O O O Si Si O Si O O O Si Si O O Si O O Si O Hf Hf O O O O O O O O O O O O Hf O O Hf Hf O O O Hf Hf O O Hf O Hf Hf O Hf Hf Hf Hf O O Hf O Hf O O O O O O O O O O Hf O O O O Hf Hf Hf Hf O O O O Hf O Hf O O Hf O O O O O Eu O O Eu Eu O Eu O Eu O O Eu Eu O O Eu O", "tags": "01001111001000010100011011110001001000001110110010001011111100011010110121211222221112211222122211121112112111222212111121112122211212222221211111111111111111111111", "positions_angstrom": [[7.958, 3.794, 7.531], [6.354, 8.651, 9.847], [5.118, 6.359, 5.231], [9.864, 5.05, 5.98], [3.089, 9.124, 9.564], [0.735, 3.237, 9.63], [4.457, 3.798, 10.211], [5.17, 9.885, 12.017], [9.252, 0.925, 7.682], [0.346, 1.408, 5.549], [8.34, 4.23, 13.039], [6.62, 9.999, 7.545], [1.799, 3.466, 8.493], [5.679, 4.941, 7.32], [5.818, 0.955, 5.372], [1.034, 10.394, 11.683], [1.825, 1.175, 6.227], [6.165, 8.755, 11.448], [1.164, 7.209, 6.438], [4.845, 2.131, 5.923], [5.746, 4.946, 5.687], [6.023, 3.705, 9.589], [9.4, 2.715, 11.227], [1.703, 10.051, 6.232], [0.176, 2.05, 10.501], [5.728, 7.261, 11.903], [10.196, 6.816, 11.516], [10.92, 3.328, 13.217], [5.318, 7.782, 7.561], [0.31, 5.913, 7.012], [3.46, 8.271, 5.886], [4.478, 2.699, 11.377], [8.858, 8.914, 8.711], [5.643, 9.071, 8.494], [3.615, 7.801, 10.4], [2.117, 8.838, 8.311], [7.311, 4.863, 5.222], [4.976, 3.59, 5.171], [1.847, 2.175, 7.515], [2.095, 8.552, 6.713], [9.552, 7.54, 9.311], [9.947, 10.114, 11.938], [8.039, 0.375, 10.242], [9.296, 1.217, 6.053], [10.405, 5.206, 11.563], [3.293, 3.653, 9.093], [4.357, 10.012, 8.812], [9.771, 6.56, 8.037], [8.747, 6.987, 10.638], [6.4, 3.652, 8.004], [5.002, 7.804, 5.961], [8.697, 2.614, 5.477], [0.463, 7.577, 10.198], [8.28, 0.032, 5.503], [10.469, 0.63, 9.697], [7.739, 0.997, 12.88], [4.319, 5.29, 10.821], [9.076, 0.027, 9.016], [8.361, -0.018, 11.832], [1.766, 10.066, 13.052], [6.719, 10.214, 5.908], [3.318, 1.574, 5.649], [5.481, 2.404, 7.433], [1.294, 1.53, 11.562], [0.711, 2.633, 14.626], [8.514, 4.124, 6.034], [2.207, 9.958, 10.602], [6.064, 8.851, 5.283], [9.716, 3.952, 12.333], [7.598, 9.061, 12.175], [1.253, 4.799, 7.744], [4.242, 6.733, 11.504], [6.871, 2.213, 21.836], [9.72, 9.182, 19.531], [8.335, 2.211, 23.228], [3.207, 7.191, 18.902], [0.894, 5.966, 17.87], [1.618, 5.713, 21.839], [1.618, 9.218, 21.836], [1.62, 2.216, 21.845], [9.593, 9.226, 21.638], [4.382, 7.467, 23.595], [10.676, 0.39, 19.987], [0.836, 2.284, 17.682], [1.402, 9.225, 15.805], [7.188, 3.959, 23.658], [4.345, 9.228, 21.639], [9.439, 2.787, 16.853], [7.791, 8.954, 16.068], [4.38, 3.965, 23.605], [5.758, 7.462, 22.129], [8.34, 5.71, 23.227], [0.665, 4.033, 20.064], [1.943, 7.466, 23.648], [9.596, 2.214, 21.646], [5.752, 0.464, 22.128], [7.196, 4.342, 18.393], [5.576, 8.989, 17.865], [8.699, 0.981, 17.41], [11.002, 0.466, 22.13], [5.454, 0.371, 19.717], [6.917, 7.605, 17.35], [4.313, 9.05, 19.42], [7.193, 7.461, 23.654], [4.475, 5.77, 19.524], [6.802, 0.321, 18.014], [8.34, 9.215, 23.224], [4.474, 2.388, 19.269], [5.887, 0.616, 16.297], [2.846, 1.307, 19.613], [3.09, 5.713, 23.224], [6.867, 9.213, 21.839], [3.089, 2.215, 23.233], [9.628, 3.965, 23.602], [5.782, 4.085, 20.001], [1.936, 0.463, 23.657], [3.326, 4.134, 19.117], [4.082, 4.6, 16.04], [2.74, 6.875, 15.812], [7.911, 9.221, 18.825], [9.627, 0.463, 23.603], [10.517, 8.754, 17.789], [5.922, 7.143, 15.638], [10.093, 5.625, 19.313], [7.185, 0.464, 23.654], [5.362, 1.689, 13.927], [4.378, 0.466, 23.601], [1.939, 3.967, 23.66], [11.005, 7.466, 22.126], [1.108, 2.092, 19.586], [1.854, 7.814, 17.397], [11.004, 3.963, 22.134], [2.893, 9.482, 18.045], [9.595, 5.716, 21.642], [9.632, 7.467, 23.595], [4.347, 5.711, 21.642], [3.089, 9.218, 23.223], [4.345, 2.218, 21.647], [5.752, 3.96, 22.133], [6.369, 2.367, 18.293], [6.869, 5.709, 21.843], [4.611, 5.976, 14.78], [5.495, 7.499, 20.078], [9.122, 3.801, 18.627], [7.645, 3.713, 16.503], [8.309, 6.237, 18.418], [5.818, 5.791, 17.982], [5.559, 2.911, 15.826], [10.884, 3.84, 15.717], [3.964, 9.785, 14.542], [3.087, 0.359, 16.264], [3.624, 0.973, 12.759], [0.172, 7.472, 12.881], [2.018, 8.102, 13.987], [5.621, 4.501, 13.968], [9.755, 9.951, 16.045], [10.061, 1.564, 15.147], [3.537, 6.648, 12.98], [6.565, 3.036, 12.541], [2.236, 4.207, 17.079], [3.869, 2.251, 17.318], [10.63, 7.457, 20.054], [6.149, 9.958, 14.423], [2.202, 1.995, 14.717]]}, "run_times": ["melt and quench of 2 cells with the learned potential PET-MAD, 64 runs (164 atoms): 2,331 to 5,099 s each on 4 vCPUs (AMD EPYC, Intel Xeon).", "r²SCAN relaxation in VASP, 128 runs (164 atoms): 930 to 4,250 s each on 16 vCPUs (AMD EPYC, Intel Xeon).", "HSE06 single point in VASP, 4 runs (164 atoms): 1,273 to 1,551 s each on 16 vCPUs (AMD EPYC)."]}